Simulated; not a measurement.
{"formula": "LaPtZn2Ge", "space_group": "Imm2", "property": "optical response and colour of a metal", "method": {"name": "r²SCAN", "program": "dft", "known_error": "In our tests on 21 metals, its reflectance near 633 nm missed the measured one by 4 percentage points in the median, but by 19 to 28 in copper, TiN and AuAl₂, and in an earlier test by 38 in VN."}, "notes": ["The spectrum is that of independent particles, without local fields or spin–orbit coupling. The free electrons' damping isn't calculated, but taken as 0.1 eV. The transitions between bands are smeared by 0.1 eV, and their lifetimes, which would smooth peaks and dips, are left out.", "A reflectance is a flat surface's at normal incidence, and the colour is that of its mirror reflection in daylight. They and ε are means over polarisations. The film is free-standing and has that mean ε, and the sunlight is AM1.5G. The sphere is far smaller than the wavelength, and a value for a range is a mean over photon energy.", "r²SCAN misplaces the f levels of La, so the transitions from or to them are unreliable.", "The lowest plasmon is taken as the first energy at which ε₁ rises through zero with an ε₂ under 2, or under 5 if that zero is sharp. The strongest peak of energy loss can lie far higher. Over 8 eV ε₁ often grazes zero, so the plasmon can be many eV wide, and another zero could have counted. Its energy hasn't been tested against measurement."], "values": {"unscreened_plasma_energy_of_free_electrons_eV": 4.89, "least_unscreened_plasma_energy_over_polarisations_eV": 4.55, "polarisation_of_plasmon_and_onset": "along c", "lowest_plasmon_eV": 13.74, "interband_onset_eV": null, "reflectance_percent": {"450 nm": 45, "550 nm": 47, "633 nm": 52, "650 nm": 54}, "permittivity_at_633_nm": {"ε1": -2.3, "ε2": 14}, "interband_ε2": {"0.5 eV": 31, "0.75 eV": 32, "1 eV": 29, "1.25 eV": 26, "1.5 eV": 20, "2 eV": 14, "3 eV": 9.9, "5 eV": 10}, "plasmonic_quality_−ε1/ε2_at_633_nm": 0.16, "colour_CIELAB": {"L*": 74, "a*": 2, "b*": 3, "C*": 4}, "sunlight_absorbed_by_an_opaque_piece_percent": 43, "daylight_through_a_10_nm_film_percent": 33, "width_of_hyperbolic_range_eV": 0.0, "absorption_of_a_small_sphere_in_water_um2_per_um3": {"400 to 700 nm": 20, "700 to 1350 nm": 6.1}, "mean_interband_ε2_from_800_to_2500_nm": 28}, "structure": {"cell": {"a": 4.285, "b": 4.35, "c": 10.352}, "sites": [["La", "2a", 0, 0, 0], ["Pt", "2b", 0, 0.5, 0.2574], ["Zn", "2a", 0, 0, 0.6235], ["Zn", "2b", 0, 0.5, 0.7484], ["Ge", "2a", 0, 0, 0.3826]], "relaxed_in": "r²SCAN", "starting_structure": "a calculated one from the Alexandria database"}, "ground_state": {"method": "r²SCAN", "program": "dft", "energy_above_hull_meV_per_atom": 84, "magnetic_order": "none"}, "notes_on_the_results": {"notes": ["The free electrons' plasma energy is 4.89 eV (4.5 along a, 4.8 along b and 5.3 along c). The plasmon is given for light polarised along c, where the crystal conducts best. That polarisation's ε₁ first rises through zero at 2.29 eV, but with an ε₂ of 9.6 that is too damped to count as a plasmon. The lowest zero that is sharp, or has little loss, is the plasmon at 13.74 eV.", "For light polarised along c, the ε₂ of the transitions between bands is already over 1 at 0.3 eV, the lowest energy that is looked at, so no onset is given. A clear window, in which it stays under 1 just above the plasmon, is looked for only where the plasmon lies under 5 eV.", "At 633 nm, by axis, ε is −2.0 + 23i along a, −0.27 + 11i along b and −4.6 + 8.6i along c. Depending on the polarisation, it reflects 57% along a, 44% along b and 54% along c, a contrast of 13 points.", "The absorption of a small sphere of it in water has no strong, clear peak between 0.5 and 5 eV, but rises to 49 μm² per μm³ by 5 eV. The sphere's plasmon needs ε₁ near −3.5 and a small ε₂.", "From 1.98 eV to 4.01 eV, ε₁ is negative for one polarisation and positive for another, and that is the widest of several such stretches. But to count as hyperbolic it has to be larger in size than ε₂ in both, and no such range is 0.05 eV wide. Within that stretch it comes nearest at 2.84 eV, where ε is −1.9 + 14i along a, −1.4 + 11i along b and 1.4 + 10i along c."]}, "run_times": {"this_property": ["r²SCAN single point with independent-particle optics (5 atoms, 600 k-points, 81 bands, k·p interpolation between the k-points): 77 s on 4 vCPUs (Intel Xeon)."]}}